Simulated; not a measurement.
{"material": "amorphous C₅₆Si₄₄ at 2.299 g/cm³", "family": "covalent amorphous films", "design": {"base": "Si", "second": "C", "second_percent": 56, "third": null, "third_percent": 0, "fourth": null, "fourth_percent": 0, "packing": 87}, "nominal_atomic_percent": {"C": 56.0, "Si": 44.0}, "method": "One cell of this glass, which learned potentials quenched from the melt and DFT then relaxed. One cell's values scatter about the glass's. Springs hindered gas molecules from forming while it was hot, and where there is Si they also hinder any O from bonding to C or H. The density is an input. So fast a quench leaves far more dangling bonds than a real film has, and the composition may really crystallise or unmix. VASP then calculated the cells in r²SCAN+rVV10 at one k-point, without spin. A cell counts as relaxed if no force is over 0.15 eV/Å. A learned potential proposes how the ions follow a strain or a field, and directions in which it slides are pinned. That can leave one cell's modulus a fifth too high. The moduli are Voigt's averages, an upper bound. Neighbours are counted within 0.4 Å of the sum of their covalent radii but not across four-membered rings, and their means are over the atoms other than hydrogen. The mean bond length averages each kind of bond's median, and leaves out bonds to hydrogen. The formation energy is from the elements' crystals and molecules, whose runs had their own cutoff and k-meshes, with no correction. The electrons' responses are plain r²SCAN's. The spectrum is of independent electrons on a finer mesh, with the empty bands raised by HSE06's shift. The index is at 633 nm, from ε∞ in a finite field, with that spectrum's dispersion. A defect's absorption can pull a cell's index below √ε∞.", "check_against_measurements": {"summary": "Against measurements on deposited films, at their measured densities, this method's mean error, and its root-mean-square error in a change, were: Young's modulus 15% high and 31% (9 cases, and 4 with no value); index 31% high and 76% (10 cases, and 7 with no value); dielectric constant κ 4% low and 23% (13 cases, and 1 with no value). Over amorphous materials of all sorts, they were 1% high and 2% for 50 bond lengths, and 1% high and 13% for 53 coordination numbers. The index did no better than predicting no change. No formation energy or thermal conductivity was compared.", "properties": {"Young's modulus": {"bar": "missed, with an error in a change of 31%, against a bar of 22% and 143% for predicting no change", "least_change_taken_as_resolved": "37%"}, "dielectric constant κ": {"bar": "missed, with an error in a change of 23%, against a bar of 15% and 40% for predicting no change", "least_change_taken_as_resolved": "27%"}, "mean bond length": {"bar": "missed, with an error in a change of 2.7% among films, against a bar of 2% and 22% for predicting no change", "least_change_taken_as_resolved": "4%"}, "mean coordination number": {"bar": "missed, with an error in a change of 13% (15% among films), against a bar of 10% and 69% for predicting no change", "least_change_taken_as_resolved": "17%"}}, "failed": {"refractive index": "an error in a change of 76%, against a bar of 3.5% and 18% for predicting no change"}}, "atoms_in_the_cell": {"C": 56, "Si": 44}, "density_g_per_cm3": 2.299, "youngs_modulus_gpa": 195.924, "mean_coordination": 3.72, "mean_bond_length_angstrom": 1.889, "formation_energy_ev_per_atom": 0.426, "pressure_gpa": -7.877, "bulk_modulus_gpa": 99.367, "shear_modulus_gpa": 83.63, "hse06_gap_between_levels_at_gamma_ev": 0.608, "failures": ["It gave no response to a field. Its gap in r²SCAN is under 0.25 eV, which is too narrow for a finite field."], "structure_from_the_learned_potential": {"cubic_cell_side_angstrom": 11.129, "positions_angstrom": {"C": [[2.423, 10.692, 0.503], [4.608, 8.73, 0.606], [7.14, 3.62, 2.634], [3.746, 5.376, 6.73], [4.871, 9.372, 10.539], [5.134, 2.104, 6.72], [10.057, 10.143, 11.049], [2.333, 1.234, 7.452], [8.855, 5.714, 4.194], [9.783, 4.365, 1.353], [6.817, 1.401, 4.623], [0.977, 1.529, 4.414], [5.613, 8.081, 1.516], [4.22, 2.913, 5.379], [0.602, 1.982, 0.716], [9.292, 1.285, 2.33], [5.266, 5.632, 3.574], [1.2, 4.609, 10.496], [9.426, 11.059, 5.235], [1.031, 8.302, 1.026], [1.408, 6.65, 8.123], [10.819, 8.018, 4.234], [4.287, 3.259, 1.738], [7.835, 7.904, 10.429], [1.077, 6.318, 6.618], [1.647, 9.315, 9.326], [1.304, 4.129, 4.483], [9.468, 2.93, 4.404], [3.701, 8.51, 6.519], [7.254, 10.519, 0.818], [3.837, 0.018, 5.112], [10.226, 8.469, 6.895], [1.215, 2.811, 4.377], [7.569, 10.678, 7.603], [8.739, 2.152, 10.849], [7.803, 10.12, 8.864], [3.506, 2.332, 1.552], [10.032, 8.539, 8.351], [0.105, 3.345, 7.111], [0.611, 4.838, 3.382], [1.424, 9.985, 5.831], [5.892, 8.534, 4.479], [6.64, 4.519, 5.729], [6.75, 9.437, 3.912], [10.211, 0.729, 8.387], [0.845, 5.868, 2.49], [0.051, 7.387, 0.058], [6.593, 5.264, 0.66], [8.485, 7.865, 1.892], [7.044, 7.426, 7.246], [3.28, 0.039, 8.055], [2.907, 4.371, 7.465], [6.443, 10.356, 6.684], [2.991, 8.403, 3.239], [9.308, 5.582, 5.752], [8.406, 2.477, 7.237]], "Si": [[7.605, 5.933, 6.478], [5.746, 8.529, 6.413], [3.062, 9.392, 4.918], [1.116, 2.821, 10.343], [3.414, 2.694, 7.072], [7.107, 4.977, 3.951], [2.309, 9.63, 7.53], [9.713, 10.252, 9.219], [5.593, 4.508, 2.019], [8.77, 0.326, 0.75], [1.166, 7.665, 2.864], [10.71, 9.541, 5.504], [6.789, 9.632, 10.414], [2.169, 1.283, 0.958], [10.637, 6.983, 5.936], [0.623, 1.909, 8.166], [7.951, 4.119, 0.994], [2.86, 6.913, 6.843], [10.21, 1.25, 4.035], [0.809, 9.877, 11.128], [9.66, 3.591, 6.198], [9.43, 8.324, 0.322], [4.892, 7.481, 3.201], [6.844, 2.713, 6.271], [9.959, 4.362, 3.249], [7.968, 2.221, 3.401], [8.118, 8.109, 8.619], [0.514, 7.828, 9.272], [9.063, 2.103, 9.052], [2.883, 9.024, 1.383], [7.008, 6.984, 0.698], [4.942, 1.42, 4.673], [9.348, 7.297, 3.359], [7.42, 10.781, 5.02], [7.056, 9.258, 2.07], [4.797, 4.743, 5.338], [1.801, 5.072, 8.901], [0.178, 5.539, 0.691], [9.018, 0.65, 6.947], [2.06, 0.576, 5.615], [3.247, 10.253, 9.888], [4.776, 0.198, 6.855], [1.282, 4.483, 6.35], [10.076, 2.501, 1.042]]}}, "structure_relaxed_by_dft": {"cubic_cell_side_angstrom": 11.129, "positions_angstrom": {"C": [[2.432, 10.673, 0.584], [4.622, 8.727, 0.627], [7.174, 3.6, 2.517], [3.77, 5.386, 6.639], [4.901, 9.401, 10.573], [5.133, 2.104, 6.679], [10.083, 10.102, 11.108], [2.336, 1.24, 7.465], [8.864, 5.718, 4.185], [9.816, 4.37, 1.356], [6.825, 1.408, 4.612], [1.018, 1.505, 4.42], [5.608, 8.052, 1.526], [4.237, 2.892, 5.359], [0.562, 1.903, 0.616], [9.336, 1.23, 2.339], [5.261, 5.582, 3.502], [1.267, 4.626, 10.532], [9.446, 11.084, 5.258], [1.039, 8.282, 1.043], [1.399, 6.655, 8.139], [10.821, 8.042, 4.247], [4.273, 3.262, 1.593], [7.839, 7.898, 10.44], [1.065, 6.36, 6.593], [1.642, 9.338, 9.365], [1.272, 4.127, 4.495], [9.461, 2.944, 4.367], [3.687, 8.518, 6.566], [7.257, 10.507, 0.879], [3.854, 11.113, 5.144], [10.139, 8.508, 6.899], [1.232, 2.81, 4.426], [7.566, 10.695, 7.634], [8.697, 2.651, 10.738], [7.801, 10.15, 8.907], [3.457, 2.353, 1.437], [10.034, 8.574, 8.392], [0.073, 3.365, 7.102], [0.645, 4.831, 3.364], [1.422, 9.977, 5.857], [5.884, 8.498, 4.509], [6.641, 4.51, 5.647], [6.752, 9.41, 3.947], [10.179, 0.815, 8.467], [0.878, 5.901, 2.536], [0.057, 7.365, 0.067], [6.578, 5.257, 0.562], [8.48, 7.851, 1.905], [7.046, 7.406, 7.257], [3.288, 0.054, 8.094], [2.885, 4.381, 7.44], [6.438, 10.349, 6.707], [3.013, 8.398, 3.271], [9.312, 5.559, 5.746], [8.385, 2.495, 7.186]], "Si": [[7.593, 5.915, 6.452], [5.729, 8.522, 6.459], [3.06, 9.374, 4.951], [0.975, 2.896, 10.309], [3.409, 2.714, 7.042], [7.119, 4.956, 3.873], [2.313, 9.626, 7.554], [9.692, 10.295, 9.27], [5.615, 4.483, 1.927], [8.898, 11.119, 1.026], [1.181, 7.684, 2.917], [10.699, 9.562, 5.54], [6.819, 9.602, 10.446], [2.09, 1.232, 1.096], [10.607, 7.017, 5.957], [0.621, 1.935, 8.142], [7.997, 4.1, 0.811], [2.839, 6.894, 6.768], [10.237, 1.281, 4.085], [0.837, 9.855, 0.011], [9.647, 3.598, 6.164], [9.439, 8.258, 0.329], [4.877, 7.445, 3.213], [6.833, 2.71, 6.206], [9.962, 4.366, 3.221], [7.967, 2.216, 3.367], [8.132, 8.118, 8.619], [0.492, 7.828, 9.265], [8.981, 2.244, 9.028], [2.893, 8.973, 1.407], [7.003, 6.962, 0.696], [4.936, 1.398, 4.652], [9.359, 7.313, 3.38], [7.424, 10.783, 5.049], [7.053, 9.193, 2.112], [4.791, 4.727, 5.273], [1.873, 5.113, 8.917], [0.179, 5.529, 0.737], [9.022, 0.688, 6.977], [2.087, 0.559, 5.625], [3.263, 10.264, 9.917], [4.776, 0.187, 6.857], [1.28, 4.503, 6.381], [10.029, 2.469, 0.974]]}}, "run_times": ["melt and quenches on learned NEPs in LAMMPS, and an anneal on PET-MAD-S 1.6, 6 runs (100 atoms): 4,031 to 7,382 s each on 4 vCPUs (AMD EPYC).", "r²SCAN+rVV10 relaxation in VASP, 6 runs (100 atoms): 461 to 872 s each on 16 vCPUs (AMD EPYC).", "r²SCAN response to a field in VASP, with no result: 80 s on 16 vCPUs (AMD EPYC).", "r²SCAN+rVV10 elastic constants in VASP, 6 runs (100 atoms): 714 to 1,372 s each on 16 vCPUs (AMD EPYC).", "HSE06 levels in VASP, 4 runs (100 atoms): 117 to 142 s each on 16 vCPUs (AMD EPYC).", "r²SCAN optical spectrum in VASP, 4 runs (100 atoms): 443 to 755 s each on 16 vCPUs (AMD EPYC).", "r²SCAN response to a field in VASP, 3 runs (100 atoms): 1,211 to 1,572 s each on 16 vCPUs (AMD EPYC).", "r²SCAN response to a field in VASP (again, by damped steps, as the Born charges had missed their sum rule), 2 runs (100 atoms): 5,694 to 6,620 s each on 16 vCPUs (AMD EPYC).", "r²SCAN+rVV10 force constants in VASP, 2 runs (100 atoms): 508 to 800 s each on 16 vCPUs (AMD EPYC).", "r²SCAN response to a field in VASP (again, by damped steps, as the Born charges had missed their sum rule), with no result: 11,357 s on 16 vCPUs (AMD EPYC)."]}